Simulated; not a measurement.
{"formula": "Na2MnGaF8", "space_group": "Cmmm", "property": "refractive index and optical absorption", "method": {"name": "r²SCAN+U by independent particles, moved to HSE06's gap, without excitons, local fields, phonons or spin–orbit coupling", "program": "dft", "known_error": "We have no test on magnets, and in our tests on 54 other crystals with direct gaps over 1.2 eV, it missed the refractive index measured below the gap by 3% on average."}, "notes": ["In a magnet one shift for all transitions is crude, and those within an ion's own shell, which colour many such crystals, are missing.", "The onsets share the error of HSE06's gap. In our tests on 44 magnetic insulators of 3d metals, HSE06 missed the measured gap, mostly an edge of absorption, by 0.7 eV on average, and was usually too wide.", "The remaining notes are on the crystal's structure and ground state.", "In our tests on five chlorides and bromides, the gap in r²SCAN with a U was up to 1.5 eV too narrow. We have tested no fluoride, whose gap may be several eV too narrow.", "r²SCAN+U can choose the wrong magnetic order, or give one to a crystal that really has none."], "structure": {"cell": {"a": 6.791, "b": 7.1, "c": 6.246}, "sites": [["Na", "4k", 0, 0, 0.2547], ["Mn", "2b", 0.5, 0, 0], ["Ga", "2c", 0.5, 0, 0.5], ["F", "4g", 0.2341, 0, 0], ["F", "4h", 0.2318, 0, 0.5], ["F", "8n", 0, 0.3238, 0.2586]], "relaxed_in": "r²SCAN+U (U = 1.7 eV on Mn)", "starting_structure": "a calculated one from the Alexandria database"}, "values": {"refractive_index_at_long_wavelengths": 1.44, "electronic_permittivity": 2.07, "refractive_index_at_589_nm": 1.45, "refractive_index_at_589_nm_by_polarisation": {"along a": 1.49, "along b": 1.4, "along c": 1.45}, "birefringence_at_long_wavelengths": 0.086, "birefringence_at_589_nm": 0.091, "abbe_number": 63, "onset_of_direct_absorption_at_1_per_μm_eV": 5.64, "onset_above_band_gap_eV": 1.53, "onset_of_direct_absorption_at_10_per_μm_eV": 7.08, "direct_absorption_at_589_nm_per_μm": 0, "efficiency_of_an_ideal_solar_cell_0.5_μm_thick_by_direct_absorption_percent": 0.0}, "ground_state": {"method": "r²SCAN+U", "program": "dft", "energy_above_hull_meV_per_atom": 29, "magnetic_order": "antiferromagnetic"}, "notes_on_the_results": {"notes": ["Every transition is moved up by 1.75 eV, which makes the least direct gap 4.11 eV, as in HSE06. That is also its band gap.", "The transition across r²SCAN+U's least direct gap is forbidden or nearly so: its Kane energy 2|p|²/m is under 0.01 eV. No transition at that point up to 3.0 eV higher has a mean Kane energy of 1 eV.", "Direct absorption that is under 1 per μm, but can still matter in a thick piece, begins at the least direct gap of 4.11 eV.", "Some polarisation reaches 1 per μm at 5.60 eV, and at 5.88 eV all of them do, a spread of 0.27 eV. By axis, it is first reached at 5.75 eV along a, 5.60 eV along b and 5.67 eV along c. In between, the strongest absorption falls back to 1.0 per μm, at 5.75 eV.", "Up to 11 eV, the mean ε₂, smoothed by 0.1 eV, has peaks of 0.38 at 7.0 eV, 1.6 at 7.6 eV, 0.91 at 8.6 eV and 1.7 at 10.3 eV."]}, "run_times": {"this_property": ["HSE06 single point with band energies (24 atoms, 30 k-points, bands at 5 k-points, spin-polarised): 68 s on 16 vCPUs (Intel Xeon).", "r²SCAN+U single point with independent-particle optics (24 atoms, 128 k-points, 180 bands, k·p interpolation between the k-points, spin-polarised): 1.9 min on 16 vCPUs (Intel Xeon).", "r²SCAN+U single point with independent-particle optics (24 atoms, 128 k-points, 1 k-point for the optics, 44 empty bands, spin-polarised): 40 s on 16 vCPUs (Intel Xeon).", "Together these used 60 vCPU-minutes."]}}